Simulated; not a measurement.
{"material": "amorphous SiO₂/largely crystalline HfO₂ with an oxide layer of 75% La and 25% Sn", "family": "dipole layers between amorphous silica and largely crystalline hafnia", "design": {"dopant": "Sn", "codopant": "La", "share": 75}, "added_cations_1e14_per_cm2": {"La": 5.44, "Sn": 1.81}, "method": "Learned potentials made this structure. NEP89 quenched the two films, and PET-MAD relaxed them, and then, with every mass set to 25 u, melted the middle of the stack at 5000 K, held it at 3200 K for 4.5 ps, cooled it to 1400 K in 9 ps and then to 100 K, and relaxed it. r²SCAN at 500 eV (PAW, Γ point, dipole correction) then relaxed it for up to 12 steps, towards 0.12 eV/Å. Atoms tagged 0 stayed where the potentials put them, and those tagged 2 moved as one body. The undoped stacks' and crystalline oxides' values were calculated beforehand in the DFT code, with the same PAW files. A threshold shift is the vacuum step of a blank, which is the same stack with a layer of HfO₂, less this stack's.", "check_against_measurements": "This method missed its check: for six elements, differences between mean shifts were 0.32 V off, where 0.25 was allowed and predicting no change gives 0.44. That supports a large change's direction, and not its size. The other quantities are unchecked. No measured shift was compared for Sn.", "limits": "There is no silicon channel, gate metal or fixed charge, and the layer was put at the interface by hand. The potentials have no explicit long-range electrostatics. PET-MAD's energies favour large dipoles more than r²SCAN's do, so it probably exaggerates differences between layers. The slab's free faces can set its gap. The melt's height is fixed by an assumed volume for each oxide, which the added thickness mostly repeats.", "note": "This is one small glass. Its step scatters from glass to glass by 0.6 to 1.2 V, depending on the layer, so only the mean of many is a prediction. A state's shares are as the DFT code divides it among the atoms, and another division would give other shares.", "zero_of_the_shifts": "The blank only adds HfO₂ to HfO₂, which should shift nothing, yet its vacuum step lies 0.26 ± 0.05 V from that of the stack with no layer, for an unknown cause. So the zero of these shifts is unsure by about that much, and those from the blank were mostly more negative than the measured ones.", "threshold_shift_of_all_cells_V": {"mean": -0.511, "standard_error": 0.065, "cells": 123, "mean_from_the_stack_with_no_layer": -0.237}, "r2SCAN": {"vacuum_step_hafnia_less_silica_eV": -1.619, "slab_gap_eV": 3.005, "highest_filled_state_shares": {"O": 0.94, "Si": 0.02, "Hf": 0.0, "Sn": 0.0, "La": 0.03}, "lowest_empty_state_shares": {"O": 0.57, "Si": 0.01, "Hf": 0.07, "Sn": 0.32, "La": 0.03}, "threshold_shift_V": 0.871, "largest_force_left_eV_per_angstrom": 0.099, "dopants": {"La": {"effective_coordination_number": 5.14, "oxygen_bond_angstrom": 2.388, "share_of_its_oxygens_on_Si": 0.31, "share_of_its_oxygens_on_Hf": 0.58}, "Sn": {"effective_coordination_number": 4.22, "oxygen_bond_angstrom": 1.998, "share_of_its_oxygens_on_Si": 0.22, "share_of_its_oxygens_on_Hf": 0.56}}, "Si_O_Si_bridges": 43, "oxygens_on_one_Si": 9, "O_O_bonds": 0}, "structure_from_the_learned_potentials": {"cell_angstrom": [10.5, 10.5, 29.0], "elements": "O Si Si O Si Si O O O O O O O O Si Si O Si O O Si O Si O O O O O O O O O Si Si Si Si O Si O O O O O O O O O Si Si Si O O Si O Si Si Si O O Si O Si O O O O O O O O Si O O O O Hf O Hf Hf O O Hf O O Hf O O O O O O O O O Hf O O O O Hf Hf O Hf Hf Hf O O Hf O Hf O O Hf Hf Hf O Hf O Hf Hf O Hf O O O O O O O O O O O O Hf O O Hf O O Hf Hf O O O Sn O O O La La O O Sn O La O O O O O La La La O", "tags": "001111010100100111101010100001111000001110011111100001000101111000001001212112212111211222221112121212211222212222211212111111122121111222211212111111111111111111111", "positions_angstrom": [[3.792, 8.636, 7.461], [7.759, 6.128, 5.728], [9.956, 1.185, 9.24], [5.043, 9.936, 12.066], [0.148, 8.658, 8.846], [1.14, 7.834, 11.748], [2.529, 9.743, 5.532], [4.093, 5.045, 9.627], [0.84, 8.974, 7.335], [9.64, 7.375, 8.763], [9.82, 1.981, 7.864], [0.315, 0.647, 5.844], [1.107, 8.331, 10.129], [5.934, 2.507, 5.438], [5.158, 8.145, 8.202], [9.818, 10.051, 13.273], [8.87, 4.988, 13.791], [3.162, 1.302, 8.87], [2.495, 7.725, 12.592], [5.305, 6.587, 7.82], [1.118, 4.877, 12.366], [7.894, 6.068, 7.339], [7.406, 5.0, 13.116], [7.062, 10.428, 5.392], [6.68, 3.028, 9.398], [6.581, 5.103, 5.28], [7.075, 1.338, 7.59], [5.059, 8.904, 5.155], [7.426, 7.683, 5.319], [5.092, 8.582, 9.746], [0.487, 6.299, 11.838], [6.128, 0.534, 10.035], [7.898, 3.636, 10.235], [0.003, 4.905, 5.867], [1.467, 10.311, 6.617], [2.9, 5.617, 5.661], [6.392, 8.9, 7.46], [5.436, 4.038, 5.745], [4.581, 8.3, 15.388], [6.781, 6.437, 12.835], [8.959, 2.217, 10.366], [0.161, 3.307, 5.714], [8.515, 2.015, 5.541], [7.502, 3.977, 11.744], [2.401, 4.498, 11.464], [0.658, 1.463, 10.306], [2.731, 2.789, 9.353], [10.302, 2.146, 11.531], [6.084, 1.612, 8.824], [7.073, 1.446, 5.972], [10.377, 5.223, 7.466], [4.625, 1.343, 8.169], [3.629, 8.592, 5.825], [8.707, 4.838, 9.507], [6.535, 8.962, 5.821], [9.963, 1.967, 6.244], [4.356, 5.309, 8.085], [1.48, 4.879, 13.964], [9.2, 5.596, 5.146], [3.445, 3.79, 10.46], [3.428, 0.183, 10.032], [4.872, 10.03, 10.502], [9.784, 10.087, 9.111], [1.372, 5.433, 5.193], [4.016, 4.548, 5.074], [2.956, 5.472, 7.287], [5.168, 4.098, 7.361], [2.117, 0.875, 7.691], [0.085, 3.625, 11.992], [3.246, 7.139, 5.254], [9.157, 5.873, 8.319], [10.031, 1.089, 12.669], [4.256, 7.396, 23.926], [0.796, 6.382, 19.863], [0.759, 10.21, 23.881], [6.114, 10.461, 19.778], [4.214, 9.068, 20.329], [0.758, 3.591, 22.391], [4.259, 8.842, 22.404], [0.925, 1.068, 19.398], [6.01, 5.006, 21.909], [2.503, 5.213, 19.826], [7.733, 6.339, 19.845], [5.688, 9.174, 18.295], [4.258, 3.59, 22.393], [4.062, 1.031, 19.747], [5.643, 6.463, 18.102], [6.01, 10.255, 21.919], [0.758, 4.956, 23.866], [7.756, 10.21, 23.88], [7.76, 4.957, 23.866], [2.508, 5.004, 21.91], [7.68, 3.821, 20.164], [7.508, 6.045, 16.072], [2.451, 10.255, 19.842], [7.756, 2.152, 23.922], [9.915, 9.237, 17.961], [7.756, 7.397, 23.924], [9.434, 1.36, 17.721], [6.007, 6.252, 23.496], [6.21, 4.612, 16.055], [4.256, 2.15, 23.924], [0.758, 8.844, 22.406], [0.679, 2.79, 18.354], [7.715, 2.663, 18.386], [2.509, 2.476, 22.109], [9.508, 7.729, 22.114], [7.758, 8.843, 22.405], [9.507, 10.256, 21.924], [6.002, 5.278, 19.808], [6.007, 7.729, 22.113], [2.507, 10.257, 21.922], [9.507, 6.251, 23.496], [9.506, 1.009, 23.505], [2.508, 6.252, 23.496], [0.713, 9.132, 20.285], [9.492, 5.33, 19.769], [0.758, 2.152, 23.921], [9.536, 10.35, 19.738], [6.007, 1.005, 23.503], [5.933, 0.374, 14.476], [0.887, 7.587, 18.072], [9.489, 3.894, 18.273], [3.614, 1.975, 16.829], [7.932, 1.126, 19.83], [4.073, 4.798, 15.746], [9.664, 6.463, 17.99], [9.507, 2.477, 22.11], [4.262, 10.208, 23.878], [5.912, 3.929, 18.187], [4.259, 4.956, 23.866], [4.23, 6.379, 20.22], [0.693, 3.838, 20.211], [6.361, 4.117, 14.073], [4.204, 7.735, 18.722], [9.509, 5.004, 21.908], [6.006, 2.477, 22.11], [7.757, 3.591, 22.392], [2.508, 7.73, 22.114], [4.318, 3.849, 20.277], [4.33, 2.625, 18.581], [2.508, 1.007, 23.504], [7.825, 9.169, 20.136], [0.758, 7.396, 23.925], [6.047, 1.369, 18.218], [2.778, 3.286, 15.425], [4.542, 2.926, 11.177], [8.289, 9.691, 13.243], [2.52, 3.673, 18.473], [6.32, 8.619, 13.562], [7.619, 7.691, 17.792], [0.977, 3.255, 16.343], [3.452, 2.2, 13.996], [9.282, 10.39, 16.375], [10.422, 10.216, 14.816], [9.835, 5.134, 15.75], [2.67, 6.485, 18.163], [2.569, 9.074, 18.208], [7.568, 3.197, 16.428], [7.56, 9.556, 16.286], [0.204, 8.976, 12.461], [4.954, 10.457, 16.277], [5.461, 1.948, 12.96], [2.876, 6.946, 14.78], [0.939, 7.115, 16.142]]}, "structure_after_r2SCAN": {"cell_angstrom": [10.5, 10.5, 29.0], "elements": "O Si Si O Si Si O O O O O O O O Si Si O Si O O Si O Si O O O O O O O O O Si Si Si Si O Si O O O O O O O O O Si Si Si O O Si O Si Si Si O O Si O Si O O O O O O O O Si O O O O Hf O Hf Hf O O Hf O O Hf O O O O O O O O O Hf O O O O Hf Hf O Hf Hf Hf O O Hf O Hf O O Hf Hf Hf O Hf O Hf Hf O Hf O O O O O O O O O O O O Hf O O Hf O O Hf Hf O O O Sn O O O La La O O Sn O La O O O O O La La La O", "tags": "001111010100100111101010100001111000001110011111100001000101111000001001212112212111211222221112121212211222212222211212111111122121111222211212111111111111111111111", "positions_angstrom": [[3.792, 8.636, 7.461], [7.759, 6.128, 5.728], [9.911, 1.155, 9.212], [5.054, 9.932, 12.072], [0.121, 8.656, 8.813], [1.062, 7.839, 11.658], [2.529, 9.743, 5.532], [4.1, 5.036, 9.626], [0.84, 8.974, 7.335], [9.62, 7.373, 8.763], [9.82, 1.981, 7.864], [0.315, 0.647, 5.844], [1.111, 8.342, 10.065], [5.934, 2.507, 5.438], [5.158, 8.145, 8.202], [9.817, 10.069, 13.198], [8.674, 5.033, 13.585], [3.163, 1.294, 8.866], [2.374, 7.782, 12.557], [5.305, 6.587, 7.82], [1.069, 4.853, 12.228], [7.894, 6.068, 7.339], [7.206, 5.096, 12.929], [7.062, 10.428, 5.392], [6.673, 3.027, 9.335], [6.581, 5.103, 5.28], [7.075, 1.338, 7.59], [5.059, 8.904, 5.155], [7.426, 7.683, 5.319], [5.084, 8.577, 9.745], [0.467, 6.278, 11.708], [6.14, 0.512, 10.019], [7.868, 3.631, 10.188], [0.003, 4.905, 5.867], [1.467, 10.311, 6.617], [2.9, 5.617, 5.661], [6.392, 8.9, 7.46], [5.436, 4.038, 5.745], [4.308, 8.192, 15.356], [6.692, 6.558, 12.572], [8.921, 2.186, 10.346], [0.161, 3.307, 5.714], [8.515, 2.015, 5.541], [7.362, 3.978, 11.653], [2.393, 4.449, 11.418], [0.637, 1.432, 10.246], [2.698, 2.789, 9.3], [10.295, 2.133, 11.457], [6.078, 1.596, 8.819], [7.073, 1.446, 5.972], [10.377, 5.223, 7.466], [4.625, 1.343, 8.169], [3.629, 8.592, 5.825], [8.713, 4.824, 9.496], [6.535, 8.962, 5.821], [9.963, 1.967, 6.244], [4.356, 5.309, 8.085], [1.37, 4.804, 13.837], [9.2, 5.596, 5.146], [3.442, 3.758, 10.404], [3.434, 0.184, 10.035], [4.88, 10.021, 10.503], [9.732, 10.064, 9.08], [1.372, 5.433, 5.193], [4.016, 4.548, 5.074], [2.956, 5.472, 7.287], [5.168, 4.098, 7.361], [2.117, 0.875, 7.691], [0.02, 3.635, 11.856], [3.246, 7.139, 5.254], [9.157, 5.873, 8.319], [10.105, 1.103, 12.631], [3.887, 7.311, 23.608], [0.441, 6.312, 19.605], [0.389, 10.126, 23.563], [5.767, 10.441, 19.456], [3.814, 8.97, 20.004], [0.389, 3.506, 22.073], [3.889, 8.757, 22.086], [0.538, 0.984, 19.065], [5.641, 4.921, 21.592], [2.144, 5.177, 19.528], [7.359, 6.245, 19.589], [5.332, 9.163, 17.998], [3.888, 3.505, 22.076], [3.71, 0.964, 19.419], [5.308, 6.373, 17.743], [5.641, 10.171, 21.602], [0.388, 4.871, 23.548], [7.386, 10.125, 23.563], [7.391, 4.872, 23.548], [2.139, 4.92, 21.592], [7.304, 3.722, 19.834], [7.154, 6.24, 15.712], [2.102, 10.192, 19.523], [7.386, 2.067, 23.604], [9.556, 9.211, 17.697], [7.386, 7.312, 23.607], [9.044, 1.352, 17.273], [5.638, 6.167, 23.178], [5.85, 4.809, 15.856], [3.886, 2.065, 23.606], [0.389, 8.759, 22.089], [0.343, 2.719, 18.027], [7.358, 2.632, 18.017], [2.139, 2.391, 21.791], [9.139, 7.644, 21.797], [7.388, 8.758, 22.087], [9.137, 10.171, 21.607], [5.644, 5.202, 19.5], [5.638, 7.644, 21.795], [2.138, 10.172, 21.604], [9.138, 6.166, 23.178], [9.137, 0.924, 23.187], [2.138, 6.167, 23.178], [0.375, 9.04, 19.962], [9.142, 5.247, 19.486], [0.388, 2.068, 23.603], [9.184, 10.294, 19.45], [5.638, 0.92, 23.185], [5.683, 0.404, 14.518], [0.506, 7.567, 17.85], [9.172, 3.825, 17.999], [3.107, 1.945, 16.596], [7.598, 1.061, 19.456], [3.741, 4.778, 15.547], [9.291, 6.426, 17.771], [9.137, 2.392, 21.793], [3.892, 10.123, 23.56], [5.532, 3.875, 17.874], [3.889, 4.871, 23.549], [3.895, 6.321, 19.874], [0.337, 3.757, 19.922], [6.072, 4.31, 13.868], [3.866, 7.675, 18.36], [9.139, 4.92, 21.591], [5.636, 2.392, 21.792], [7.387, 3.506, 22.074], [2.139, 7.646, 21.796], [3.959, 3.775, 19.98], [3.958, 2.591, 18.277], [2.138, 0.922, 23.186], [7.454, 9.114, 19.842], [0.388, 7.312, 23.607], [5.676, 1.345, 17.883], [2.424, 3.306, 15.13], [4.538, 2.852, 11.072], [8.252, 9.891, 13.326], [2.154, 3.662, 18.195], [6.311, 8.61, 13.633], [7.288, 7.694, 17.576], [0.634, 3.235, 16.053], [3.268, 2.169, 13.831], [9.0, 10.302, 16.022], [10.456, 10.154, 14.735], [9.441, 5.099, 15.602], [2.296, 6.466, 17.866], [2.232, 9.056, 17.864], [7.302, 3.455, 16.159], [7.368, 9.32, 15.907], [0.015, 8.922, 12.315], [4.351, 10.428, 16.045], [5.37, 1.985, 12.955], [2.558, 6.927, 14.714], [0.535, 7.116, 15.932]]}, "run_times": ["melt and quench of 2 cells with the learned potential PET-MAD, 64 runs (165 atoms): 2,073 to 5,273 s each on 4 vCPUs (AMD EPYC, Intel Xeon).", "r²SCAN relaxation, 128 runs (165 atoms): 131 to 2,076 s each on 16 vCPUs (AMD EPYC, Intel Xeon).", "HSE06 single point, 4 runs (165 atoms): 405 to 463 s each on 16 vCPUs (AMD EPYC)."]}